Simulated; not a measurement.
{"formula": "Hf2TiPd4Sb4", "space_group": "Pm", "property": "Bader charges", "method": {"name": "r²SCAN, with Bader's analysis of the density", "program": "our DFT code", "known_error": "In our tests on over 100 crystals, our DFT code's and VASP's mean charges of an element differed by 0.01 e in the median, and by about 0.3 e at most, in perchlorates, where our DFT code's match a calculation with all the electrons."}, "notes": ["Sites are numbered by element in the order of the structure's list, and are given only where an element's atoms differ by 0.05 e or more.", "A Bader charge is not an oxidation state: in a salt it's usually smaller, and in an alloy it also counts how the atoms share the space.", "Our own script averages the atoms' charges, and gives any maximum of the density on a bond between two like atoms of a non-metal or metalloid to those atoms.", "Electrons between the atoms, as in an electride, count as an atom's unless the density has a maximum there.", "The values leave out spin–orbit coupling."], "caution": "The crystal's structure or ground state is in some doubt; see the notes after the results.", "values": {"mean_charges_e": {"Hf": 1.65, "Ti": 1.31, "Pd": -0.69, "Sb": -0.46}, "charges_of_unlike_sites_e": {"Hf1": 1.62, "Hf2": 1.68, "Pd1": -0.63, "Pd2": -0.67, "Pd3": -0.73, "Pd4": -0.74, "Sb1": -0.25, "Sb2": -0.46, "Sb3": -0.73, "Sb4": -0.41}, "mean_basin_volumes_Å3": {"Hf": 15.1, "Ti": 11.7, "Pd": 19.6, "Sb": 25.5}}, "structure": {"cell": {"a": 6.775, "b": 4.131, "c": 7.939, "beta": 90.6}, "sites": [["Hf", "1a", 0, 0, 0], ["Hf", "1b", 0.0847, 0.5, 0.4005], ["Ti", "1a", 0.5147, 0, 0.9014], ["Pd", "1a", 0.3924, 0, 0.2693], ["Pd", "1a", 0.9275, 0, 0.6368], ["Pd", "1b", 0.1654, 0.5, 0.7638], ["Pd", "1b", 0.702, 0.5, 0.1294], ["Sb", "1a", 0.3345, 0, 0.594], ["Sb", "1a", 0.7892, 0, 0.3246], ["Sb", "1b", 0.2972, 0.5, 0.0767], ["Sb", "1b", 0.759, 0.5, 0.7965]], "relaxed_in": "r²SCAN", "starting_structure": "a calculated one from the Open Quantum Materials Database"}, "ground_state": {"method": "r²SCAN", "program": "our DFT code", "energy_above_hull_meV_per_atom": 91, "magnetic_order": "antiferromagnetic", "kind_of_order_is_decided_in_this_method": false}, "notes_on_the_results": {"notes": ["The remaining notes are on the crystal's structure and ground state.", "The magnetic order is undecided, since the lowest states are too close to rank with confidence. Only some starts reach its moments, and DFT often gives such a metal moments that the real one lacks, so this one's may not be real."]}, "run_times": {"this_property": ["Our DFT code, r²SCAN single point with Bader charges (22 atoms, 192 k-points, spin-polarised): 5.5 min on 16 vCPUs (AMD EPYC)."]}}